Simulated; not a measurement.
{"formula": "Bi(HSeO3)(SeO3)", "space_group": "Cc", "property": "relaxed structure and formation energy", "method": {"name": "r²SCAN+rVV10", "program": "dft", "known_error": "On layered crystals in our tests, it missed measured formation enthalpies by 0.08 eV per atom and volumes by 1.9% on average. Its competing phases and elements may have used any of our builds. Put on one zero, their energies agreed within 0.13 meV per atom in nine of ten, but about one magnetic run in fifty ended in another state."}, "notes": ["The values with spin–orbit coupling rest on a further run, with no atom moved. All the others leave it out. In our tests on four compounds of Pb, formation energies lay 0.12 eV per atom below measured enthalpies on average without the coupling, and 0.03 below with it.", "The hull is built from a list of measured and predicted phases of these elements, in the same method. Most of those were relaxed by a learned potential and then loosely by DFT, which in a few left the potential's cell as it was.", "Without spin–orbit coupling, which lowers free atoms of Tl, Pb, Bi and Po, the cohesive energy is too high.", "A label such as Se1 counts that element's sites, in the structure's order.", "Without spin–orbit coupling, a wide gap in r²SCAN+rVV10 of an oxide of Bi is typically within about 10% of the measured edge of absorption.", "With spin–orbit coupling a gap in r²SCAN+rVV10 is usually too narrow, so it needn't be nearer the real one than the gap without."], "values": {"formation_energy_eV_per_atom": -1.043, "energy_above_hull_meV_per_atom": 7, "cohesive_energy_eV_per_atom": 3.78, "band_gap_eV": 4.03, "gap_is_direct": false, "least_direct_gap_eV": 4.19, "density_g_per_cm3": 5.45, "volume_Å3_per_atom": 14.14, "magnetic_order": "none", "formation_energy_with_spin_orbit_eV_per_atom": -0.991, "band_gap_with_spin_orbit_eV": 3.67, "least_direct_gap_with_spin_orbit_eV": 3.84, "dimensions_of_bonding": 2, "is_polar": true, "nearest_neighbours_Å": {"H–O": 1.0, "Se–O": 1.68, "Bi–O": 2.19}, "neighbours": {"Bi": "6 O (5 at 2.19 to 2.43 and 1 at 2.91 Å) [2 more O at 3.06 to 3.14 Å]", "H": "1 O at 1.00 Å, facing 1 O at 1.71 Å (O–H···O 173°)", "Se1 and Se2": "3 O at 1.68 to 1.77 Å [SeO₃ trigonal pyramid]", "O1, O2, O3 and O4": "1 Se at 1.68 to 1.70 Å and 1 Bi at 2.27 to 2.43 Å (Se–O–Bi 112 to 132°)", "O5": "1 Se at 1.75 Å and 2 Bi at 2.19 and 2.91 Å", "O6": "1 H at 1.00 Å and 1 Se at 1.77 Å"}, "lowest_mixture_of_other_formulas": [{"formula": "Bi2(SeO3)3", "space_group": "P2_1/c", "share_of_atoms": 0.7, "formation_energy_eV_per_atom": -1.105, "structure_is_from": "the Materials Project"}, {"formula": "H2SeO3", "space_group": "P2_12_12_1", "share_of_atoms": 0.3, "formation_energy_eV_per_atom": -0.918, "structure_is_from": "the Materials Project"}], "energy_above_that_mixture_meV_per_atom": 7}, "structure": {"cell": {"a": 5.585, "b": 6.73, "c": 15.044, "beta": 90.17}, "sites": [["Bi", "4a", 0, 0.2058, 0], ["H", "4a", -0.0855, -0.1336, 0.7089], ["Se", "4a", 0.4789, 0.1176, 0.1334], ["Se", "4a", 0.4879, 0.2472, 0.8471], ["O", "4a", 0.2166, 0.153, 0.4047], ["O", "4a", 0.2423, 0.2562, 0.6289], ["O", "4a", 0.2517, 0.3504, 0.9012], ["O", "4a", 0.2737, 0.2976, 0.1124], ["O", "4a", 0.4689, 0.0258, 0.0249], ["O", "4a", 0.5017, 0.4244, 0.7607]], "relaxed_in": "r²SCAN+rVV10", "before_relaxation": {"source": "a calculated one from the Materials Project", "space_group": "Cc", "cell": {"a": 5.715, "b": 7.267, "c": 16.455, "beta": 90.2}, "sites": [["Bi", "4a", 0, 0.2219, 0], ["H", "4a", 0.0057, 0.0391, 0.7853], ["Se", "4a", 0.4875, 0.1186, 0.1166], ["Se", "4a", 0.4875, 0.2576, 0.8489], ["O", "4a", 0.2156, 0.1536, 0.4026], ["O", "4a", 0.2345, 0.251, 0.6077], ["O", "4a", 0.2471, 0.3455, 0.8971], ["O", "4a", 0.2714, 0.2819, 0.0993], ["O", "4a", 0.4714, 0.0198, 0.0179], ["O", "4a", 0.4919, 0.4141, 0.7625]]}}, "notes_on_the_results": {"notes": ["DFT reaches this structure both by itself and after a learned potential has taken the relaxation's first steps. No distortion of lower symmetry was looked for, except any that an order of spins or orbitals brings, so the crystal may be unstable against one.", "Through its 6 O, Bi shares an edge with 1 Se, and corners with 2 Bi (Bi–O–Bi 117°) and 4 Se. Through its 3 O, Se1 shares an edge with 1 Bi, and corners with 2 Bi. Through its 3 O, Se2 shares corners with 2 Bi.", "The strongest bonds, judged by their lengths, form layers, and the shortest contact between those is H–O at 1.71 Å. Between atoms other than H it is O–O at 2.70 Å.", "The formation energy is relative to rhombohedral Bi, H₂ molecules, trigonal Se and O₂ molecules.", "Another structure of this formula, one from the Materials Project in space group Cc too but with its atoms arranged differently, lies 20 meV per atom above the crystal.", "No moments survive from a start with parallel spins.", "The band gap is indirect, from a point near k = (0.63, 0.01, 0.47) to Γ. The least direct gap lies at Γ. Here k is in the reciprocal axes of the conventional cell."]}, "run_times": {"relaxation_and_ground_state": ["The learned potential PET-MAD, first guess at the structure, which DFT may not use (20 atoms): 17 s on 4 vCPUs (Intel Xeon).", "r²SCAN+rVV10 single point, 2 runs (20 atoms, 32 k-points, spin-polarised): 12 s each on 16 vCPUs (AMD EPYC).", "r²SCAN+rVV10 single point (20 atoms, 24 k-points): 7 s on 4 vCPUs (AMD EPYC).", "r²SCAN+rVV10 relaxation, 4 runs (20 atoms): from 14 s (24 k-points, 6 steps) to 33 s (32 k-points, 23 steps) on 16 vCPUs (AMD EPYC), summing to 95 s.", "r²SCAN+rVV10 single point with band energies, 3 runs (20 atoms, 32 k-points): from 6 s (bands at 20 k-points) to 11 s (bands at 15 k-points) on 16 vCPUs (AMD EPYC), summing to 27 s.", "r²SCAN+rVV10+SOC single point with band energies, 2 runs (20 atoms, 24 k-points): 18 s (with a search for the band edges over many further k-points) and 19 s (bands at 12 k-points) on 16 vCPUs (AMD EPYC).", "Together these used 50 vCPU-minutes."]}}